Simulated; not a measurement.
{"formula": "Nb", "space_group": "Im-3m", "property": "sound speeds, the Debye temperature, and rough estimates of the thermal conductivity", "method": {"name": "Christoffel's equation for sound, starting from the crystal as relaxed in PBE+D3", "program": "dft", "run_in": "PBE+D3", "by_quantity": ["Debye temperature, longitudinal speed of sound, transverse speed of sound: PBE+D3, from the elastic constants"], "in_general": "The elastic constants, from strained cells in the ground state's own method, give the speeds and the Debye temperature. Cahill's model gives the conductivity of a glass, and Slack's formula a rough one for the crystal, with no scattering calculated and the anharmonicity guessed from Poisson's ratio. In our test on 51 measured crystals, with r²SCAN's elastic constants, Slack's was typically off by a factor of 2.6, either way. The ground state's own program gives the stresses. Our own scripts fit the elastic constants to them, and apply the published formulas."}, "values": {"longitudinal_sound_speed_of_a_polycrystal_in_km/s": 5.02, "shear_sound_speed_of_a_polycrystal_in_km/s": 1.85, "Debye_mean_of_the_sound_speeds_in_km/s": 2.03, "highest_sound_speed_in_any_direction_in_km/s": 5.47, "lowest_sound_speed_in_any_direction_in_km/s": 1.42, "acoustic_impedance_of_a_polycrystal_in_MRayl": 44.5, "Debye_temperature_from_the_elastic_constants_in_K": 233, "least_lattice_thermal_conductivity_at_300_K_by_Cahill's_model_in_W/(m_K)": 0.66, "lattice_thermal_conductivity_at_300_K_by_Slack's_formula_in_W/(m_K)": null}, "structure": {"cell": {"a": 3.265}, "sites": [["Nb", "2a", 0, 0, 0]], "relaxed_in": "PBE+D3", "starting_structure": "a measured one from the Crystallography Open Database"}, "notes_on_the_results": {"notes": ["Sound, from the elastic constants by the DFT code's PBE+D3: in a polycrystal 5.02 km/s lengthwise and 1.85 in shear, from a bulk modulus of 183 GPa, a shear modulus of 30.2 GPa and a density of 8.86 g/cm³. Its acoustic impedance is 44.5 MRayl.", "The three waves' speeds in km/s are 5.47, 1.42 and 1.42 along a. Over all directions they range from 1.42 to 5.47.", "Debye temperature: 233 K, from a mean speed of 2.03 km/s, which is over the single crystal's directions and weights the slowest waves most.", "Cahill's model gives 0.66 W/(m K) at 300 K for the conductivity that its lattice would have as a glass, which is roughly the least that it could have.", "In PBE+D3 it is a metal, whose electrons carry and scatter heat, so Slack's estimate is left out."]}, "run_times": {"this_calculation": ["PBE+D3 relaxation in a fixed cell for the elastic constants, 2 runs (1 atom, 29×29×29 k-mesh, 1 step): 8 to 12 s each on 4 vCPUs (AMD EPYC)."]}}